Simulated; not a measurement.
{"property": "adsorption energy beyond DFT", "adsorbate": "RuCp2", "adsorbate_name": "bis(cyclopentadienyl)ruthenium", "adsorbate_formula": "C10H10Ru", "surface": "α-quartz SiO₂(0001) with 9.7 geminal silanols per nm²", "series": ["Adsorption of the compounds MCp2 on α-quartz SiO₂(0001) with 9.7 geminal silanols per nm², changing the central atom M", "Adsorption of RuCp2 on hydroxylated SiO₂, changing its form and face", "Adsorption of RuCp2 on α-quartz SiO₂(0001), changing how the surface is ended"], "definition": "The energy of the slab with one adsorbate, less those of the relaxed clean slab and the free adsorbate, so that a negative one means binding. It has no zero-point, thermal or spin–orbit term.", "slab": "The slab was cut from the bulk crystal, with five planes of Si. Its lowest layers are held at the bulk's places, and their cut bonds are capped with OH. Its top was annealed with the learned potential PET-MAD-S 1.6, and r²SCAN+rVV10 then chose among several forms. Its cell has 35 Si, 84 O and 28 H, and one adsorbate on one side, which is 0.70 per nm².", "structures": "A value beyond DFT is from single points on r²SCAN+rVV10's lattice and structures, and not at its own minimum. The structure with the adsorbate is the lowest found in which it stays whole, from poses that learned potentials proposed. No atom of it is within bonding distance of the surface, and it has no ordinary hydrogen bond.", "methods": {"RPA": "Exact exchange and the RPA's correlation on PBEsol's orbitals, with PAW, cutoffs of 570 eV for the orbitals and 200 eV for the response, and the DFT code's own corrections for that cutoff and for the mesh. It takes the whole slab, without spin, in a cell 26 Å high, with the Γ point, and the free adsorbate in a box. rSE adds renormalised single excitations.", "CCSD(T)-corrected": "The slab's value in RPA+rSE, plus CCSD(T)'s less RPA+rSE's on the slab's atoms that lie round the adsorbate, which are cut alike from the clean slab. With H on their 9 cut bonds they make a cluster of 4 separate pieces, H4O3Si and 3 × H4O2Si. CCSD(T) is MP2, extrapolated from triple- and quadruple-zeta sets with half of the counterpoise correction, plus its difference from MP2 in the smaller set, with frozen cores, frozen natural orbitals and a tolerance of 1 meV. The sets are correlation-consistent, with diffuse functions on O, and core–valence ones on Ru, with a pseudopotential past Ni. The cluster's RPA is extrapolated like its MP2, and its functionals take the larger set.", "the functionals": "Plane-wave PAW DFT, with a dipole correction and Gaussian smearing of 0.01 eV, extrapolated to none. r²SCAN+rVV10 relaxed the slabs at a cutoff of 570 eV with the Γ point. rev-vdW-DF2, RPBE-D3, HSE06-D3 and ωB97M-V are self-consistent single points on those structures, at 510 eV (570 for ωB97M-V). D3 is the dftd3 library's, with zero damping for RPBE and Becke–Johnson damping for HSE06. The free adsorbate is in a box, at Γ, relaxed from a conformer that the learned potential OrbMol chose. The DFT code's cutoffs are the middle of a smooth edge, and its single points have its search for lower electronic states. The slab's runs have no spin, and that with the adsorbate was tested for a magnetic state."}, "known_errors": {"beyond DFT": "This sort of face and adsorbate is unchecked against measurements. Against 14 measured energies of small molecules on hydroxylated silica, CCSD(T)-corrected erred by 0.43 eV (79%) on average, nearly all by binding too strongly, which missed our marks; r²SCAN+rVV10 erred by 0.51 eV (95%) in the same cases. All but one set a powder against the best site of one patch of glass, which is a hollow or a strained Si. In tests of convergence alone, a finer mesh or a higher response cutoff moved the RPA by 0.01 eV (1%) on average. A larger cluster moved the corrected value by 0.01 eV (1%). It also keeps the difference between RPA+rSE in plane waves and in Gaussians, which was 0.02 eV (2%) on average and 0.09 eV at most.", "the functionals": "Against 14 measured energies of small molecules on hydroxylated silica, r²SCAN+rVV10 failed our check. It missed them by 0.51 eV on average (95% of their mean), mostly binding too strongly, and changes between like cases by 0.30 eV (326%). The other methods' errors in the energies were 83% in rev-vdW-DF2, 78% in RPBE-D3, 101% in HSE06-D3 and 93% in ωB97M-V. All but one of those cases set a powder against the best site of a small patch of glass, which has deep hollows and strained Si. They leave out additions across a Si–O bond, by a rule made after the first results. On quartz, the one crystal, r²SCAN+rVV10's error was 5%. None of those adsorbates had Ru. In 76 adsorptions of molecules on silicon and, less often, its oxide and nitride, mostly weak ones, the mean differences from our values corrected to CCSD(T) were 8% (0.05 eV) for r²SCAN+rVV10, 10% for rev-vdW-DF2, 12% for ωB97M-V, 15% for RPBE-D3 and 17% for HSE06-D3. In 70 random cases, two searches that were at least as thorough as this one differed by over 0.05 eV in five (by up to 1.2 eV, or about 50%), and in a sixth only one of them found a minimum with the molecule whole. So a lower structure is missed in a few per cent or more. In 25 cases, 1.3 to 2 times the area moved the energy by 0.02 eV on average (1%), and 0.19 at most. In 27 cases on nine crystalline faces, a slab half as thick again moved it by 0.01 eV on average (1%) and 0.08 at most, but on rutile TiO₂(110) the thickness moved it by up to 0.3 eV (12%)."}, "doubts": ["Some of these results are doubtful; see the notes after them."], "adsorption_energy_eV": {"CCSD(T)-corrected": -0.45, "RPA+rSE": -0.51, "RPA": -0.36, "r²SCAN+rVV10": -0.59, "rev-vdW-DF2": -0.47, "RPBE-D3": -0.49, "HSE06-D3": -0.57, "ωB97M-V": -0.61}, "agreement": "All the methods agree on the sign.", "by_how_much_each_binds_more_than_that_CCSD(T)_value_percent": {"RPA+rSE": 13, "RPA": -20, "r²SCAN+rVV10": 31, "rev-vdW-DF2": 4, "RPBE-D3": 9, "HSE06-D3": 27, "ωB97M-V": 36}, "parts_of_RPA+rSE_eV": {"without_correlation": 0.75, "RPA_correlation": -1.11, "single_excitations": -0.15}, "the_cluster": {"adsorption_energy_on_it_alone_eV": {"r²SCAN+rVV10": -0.24, "ωB97M-V": -0.22, "Hartree–Fock": 0.58, "MP2": -0.23, "RPA": -0.1, "RPA+rSE": -0.23, "CCSD(T)": -0.17}, "the_slab's_CCSD(T)_value_with_r²SCAN+rVV10_in_place_of_RPA+rSE_eV": -0.53, "whole_counterpoise_correction_of_extrapolated_MP2_eV": 0.028, "largest_T1_diagnostic": 0.021, "structure": {"about": "In Å, with z along the outward normal. The cluster's last 9 H are its caps.", "adsorbate": ["Ru 0.00 0.00 0.00", "C -1.50 1.57 -0.26", "C -0.39 1.85 -1.11", "C 0.77 2.03 -0.29", "C 0.37 1.86 1.07", "C -1.03 1.58 1.09", "H -2.51 1.39 -0.58", "H -0.43 1.94 -2.18", "H 1.76 2.27 -0.64", "H 1.02 1.93 1.93", "H -1.62 1.39 1.97", "C 0.24 -1.82 -1.20", "C -0.86 -1.99 -0.30", "C -0.35 -1.88 1.03", "C 1.06 -1.65 0.95", "C 1.42 -1.61 -0.43", "H 0.16 -1.87 -2.28", "H -1.88 -2.17 -0.59", "H -0.92 -1.97 1.94", "H 1.73 -1.53 1.78", "H 2.42 -1.47 -0.82"], "cluster": ["O -1.14 1.92 -4.64", "O -0.22 -2.81 -4.61", "Si -2.42 1.05 -4.18", "Si 2.31 -0.53 -4.12", "Si 1.34 4.25 -4.14", "Si -1.46 -3.74 -4.16", "O -3.31 1.99 -3.17", "O 1.61 0.48 -3.06", "O 0.42 5.15 -3.13", "O -2.43 -2.92 -3.14", "H -4.27 1.80 -3.18", "H 1.03 0.19 -2.32", "H -0.54 4.95 -3.13", "H -3.38 -3.12 -3.20", "O 3.00 -1.81 -3.41", "O 2.13 3.04 -3.42", "O -1.80 -0.26 -3.49", "H 2.60 -2.69 -3.28", "H 1.79 2.13 -3.25", "H -2.24 -1.10 -3.30", "H -0.86 2.43 -5.41", "H 0.06 -2.30 -5.38", "H -3.26 0.80 -5.38", "H 1.38 -0.83 -5.24", "H 3.46 0.24 -4.67", "H 0.48 3.88 -5.30", "H 2.46 5.10 -4.62", "H -2.26 -4.05 -5.37", "H -0.75 -4.89 -3.53"]}}, "notes_on_the_results": {"doubts": ["CCSD(T)'s value moves by 0.08 eV if r²SCAN+rVV10 takes RPA+rSE's place, so it is less sure than usual."]}, "run_times": ["r²SCAN+rVV10 and ωB97M-V on capped clusters or the free adsorbate, in a quadruple-zeta basis, in the DFT code, 2 runs (21 to 50 atoms): 9 to 15 s each on one H100.", "MP2 on capped clusters or the adsorbate, in triple- and quadruple-zeta bases, in the DFT code (50 atoms): 150 s on one H100.", "MP2 on capped clusters or the adsorbate, in triple- and quadruple-zeta bases, in the DFT code (21 atoms): 11 s on one H200.", "the RPA on PBEsol's orbitals, for capped clusters or the adsorbate, in triple- and quadruple-zeta bases, in the DFT code, 2 runs (21 to 50 atoms): 11 to 111 s each on one H200.", "CCSD(T) on capped clusters or the free adsorbate, in a triple-zeta basis, in the DFT code, 2 runs (21 to 50 atoms): 15 to 43 s each on one H200.", "the RPA on PBEsol's orbitals, in the DFT code (168 atoms): 103 s on one H100.", "the RPA on PBEsol's orbitals, in the DFT code (147 atoms): 85 s on one H200.", "the RPA on PBEsol's orbitals, for the free adsorbate, in the DFT code (21 atoms): 56 s on one H200."]}